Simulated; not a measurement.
{"material": "Mn₃PtN on 4H-SiC(000-1)", "family": "contacts to silicon carbide", "design": {"semiconductor": "4H-SiC", "face": "(000-1)", "contact": "Mn3PtN"}, "method": "Our DFT code. The contact is strained by up to 7% to fit the semiconductor's face, in up to eight orientations. For each, the learned potential PET-MAD searches where the two crystals end and how their outer atoms lie. Cells are ranked by its interface energy plus its energy for straining 1 nm of the contact. The lowest four, of those within 0.4 J/m² of the lowest, are relaxed in r²SCAN with PAW at 480 eV. Each alternates semiconductor and contact, with no vacuum and two interfaces, which are searched separately. Unless the face is polar, its barrier is the mean of the two. The electrostatic potential in the semiconductor's middle places the bulk's HSE06 band edges against r²SCAN's Fermi level, and the result is the mean over the cells. A cell's k-mesh is shifted to leave out the zone's centre and its other high-symmetry points, so that r²SCAN's narrow gap holds the Fermi level back less. VASP supplied the edges' small steps from the k-mesh to the true extrema, and the valence edge's rise by spin–orbit coupling.", "check_against_measurements": {"summary": "This method failed its comparison with measurements on such contacts. Against 8 published barriers of cleanly laid or reacted contacts on bare 6H-SiC, it was 0.39 eV off (root mean square), and 0.18 eV too high on average. Seven more, on oxygen-covered 3C-SiC, were 0.71 eV too low. Over all 15, the difference between two contacts was 0.51 eV off, which is worse than the 0.41 eV of predicting none, and had the right sign in only 12 of 23 pairs that differ by 0.2 eV or more. Most compounds, and interface energies, are unchecked. The calculated gaps are 0.11 to 0.14 eV under the measured ones in Hara's thesis (Kyoto University). So these values are this method's, and aren't known to be a real contact's.", "properties": {}}, "no_result": "1 of its 1 cells gave no result, as their electrons didn't reach self-consistency, their distances or energies were impossible, or their runs were lost.", "run_times": ["structure search with the learned potential PET-MAD, 3 runs (86 to 266 atoms): 439 to 1,322 s each on 16 vCPUs (AMD EPYC, Intel Xeon)."]}